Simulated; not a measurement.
{"material": "amorphous Si₈₆P₁₄ oxide", "nominal_atomic_percent": {"O": 67.43, "P": 4.56, "Si": 28.01}, "how_its_cells_were_made": "The learned potential PET-MAD-S 1.6 cooled 6 melts of about 99 atoms (starting temperature 4200 to 4500 K) at 92 to 99 K/ps, with its pressure corrected to DFT's, to 45% of their starting temperature, and then to 300 K in a few ps. VASP, in r²SCAN+rVV10 without spin, then relaxed each glass's atoms and volume at 0 K. Springs kept the hot anions from pairing. So fast a quench leaves more disorder than a real glass has, and the composition may really crystallise or unmix.", "cells": 6, "density": {"method": "The volume that VASP's r²SCAN+rVV10 gave after the learned potential's quench.", "known_error": "It was 4% from the measured density (root mean square) in 45 oxide glasses and dense films.", "caution": "Some of these results are doubtful; see the notes after them.", "g_per_cm3": 2.21, "notes_on_the_results": {"caution": ["In cells 4, 5 and 6, 9.2 to 15% of the volume lies over 2.2 Å from any atom, where another cell of this glass has 3%. Such holes can put the density, the conductivity and the dielectric constants far under a dense film's."]}}, "thermal_conductivity": {"method": "Calculated by the harmonic theory of Allen and Feldman, in r²SCAN+rVV10 without spin, by our plane-wave PAW DFT code. That relaxed each cell's atoms again at its volume, to 0.003 eV/Å, and found its force constants by perturbation theory, at 500 eV and Γ. They were interpolated to 4×4×4 wavevectors, with the long-ranged forces of the Born charges. A mode's diffusivity sums its couplings to the others by the heat flux, and we gave that sum's delta function a Gaussian's standard deviation of 1.5 to 1.6 meV, which is four spacings of the lower half of the modes. The modes have Bose–Einstein statistics, and the structure is frozen at every temperature. Anharmonicity, the long free paths of sound waves, any electrons' heat and a film's interfaces are left out.", "known_error": "It usually reads low, and it failed its check on films. For about 55 bulk oxide glasses at room temperature, it gave a median 0.8 of the measured value, and 0.65 to 1.1 for eight in ten. About a quarter of those were measured as diffusivities, which we multiplied by our own heat capacities. For 19 oxide and nitride films the median was 0.8 too, but that range was 0.5 to 1.6, and it predicted the changes between one laboratory's films no better than assuming none. In–Zn and In–Ga–Zn oxides read 0.45 to 0.75, and no oxide of Hf or Zr could be checked. Other temperatures are nearly unchecked, and the cold values can be much lower still, as Si₃N₄'s was at 100 K.", "numerical_tests": "In tests on three to fourteen oxide cells each, other k-points, a higher cutoff or HSE06 moved the value at 300 K by under 2%. Twice the atoms moved Al₂O₃'s by 2%, and SiO₂'s by −1 ± 8%. VASP's force constants, with our own sum, agreed within 3% in two cells.", "at_300_k_w_per_m_k": 0.852, "its_standard_error_over_the_cells": 0.04, "by_cell_at_300_k_w_per_m_k": {"1": 0.994, "2": 0.934, "3": 0.893, "4": 0.768, "5": 0.711, "6": 0.815}, "thermal_diffusivity_at_300_k_mm2_per_s": 0.528, "by_temperature_w_per_m_k": {"100 K": 0.42, "150 K": 0.586, "200 K": 0.702, "250 K": 0.788, "300 K": 0.852, "400 K": 0.942, "500 K": 0.999, "600 K": 1.04}}, "minimum_thermal_conductivity": {"method": "Cahill and Pohl's formula, for comparison, with the speeds of sound from Voigt's averages of VASP's r²SCAN+rVV10 elastic constants. For those a learned potential proposed how the ions follow a strain.", "known_error": "For about 75 oxides and nitrides, the value at 300 K was a median 1.0 times the measured one, and 0.7 to 1.6 for eight in ten. Such cells' Young's moduli average about a fifth under the measured ones, so the speeds are probably a tenth low.", "longitudinal_and_transverse_speeds_km_per_s": [5.54, 3.36], "at_300_k_w_per_m_k": 0.98, "at_high_temperature_w_per_m_k": 1.1}, "thermodynamics": {"method": "Our harmonic sums over the same r²SCAN+rVV10 modes of our DFT code, at constant volume.", "known_error": "They weren't checked against measurements. They leave out anharmonicity, expansion, the glass transition and the configurational entropy.", "heat_capacity_j_per_g_k": {"100 K": 0.259, "150 K": 0.407, "200 K": 0.532, "250 K": 0.639, "300 K": 0.73, "400 K": 0.869, "500 K": 0.966, "600 K": 1.03}, "vibrational_entropy_at_300_k_j_per_k_and_mole_of_atoms": 14.0, "zero_point_energy_mev_per_atom": 105.0}, "vibrations": {"method": "Our sums over the same harmonic r²SCAN+rVV10 modes and Allen–Feldman diffusivities of our DFT code, with the cells pooled. A participation ratio is 1 where all atoms share a mode's energy equally.", "known_error": "They weren't checked against measurements. In four cells of various glasses, VASP's wavenumbers agreed within about 5 cm⁻¹ (root mean square). So small a cell describes the lowest band poorly, and overstates a localised mode's participation ratio.", "columns": ["per cent of the modes", "their mean diffusivity in mm²/s", "per cent of the conductivity at 300 K", "their mean participation ratio at Γ", "per cent of the infrared intensity at Γ, by the Born charges of every cell"], "by_wavenumber_per_cm": {"0 to 100": [6.4, 0.885, 18.2, 0.49, 0.1], "100 to 200": [11.0, 0.793, 26.9, 0.5, 0.2], "200 to 300": [11.1, 0.616, 19.7, 0.49, 0.7], "300 to 400": [13.0, 0.47, 15.6, 0.48, 3.4], "400 to 500": [12.0, 0.327, 8.8, 0.46, 11.5], "500 to 600": [5.7, 0.271, 2.9, 0.4, 2.8], "600 to 700": [4.8, 0.344, 2.5, 0.37, 2.5], "700 to 800": [6.6, 0.318, 2.5, 0.31, 4.2], "800 to 900": [7.0, 0.167, 1.2, 0.24, 5.3], "900 to 1000": [3.1, 0.059, 0.1, 0.09, 12.7], "1000 to 1100": [8.2, 0.165, 0.7, 0.21, 39.5], "1100 to 1200": [7.2, 0.265, 0.7, 0.24, 12.5], "1200 to 1300": [2.9, 0.209, 0.2, 0.12, 3.2], "1300 to 1400": [1.0, 0.034, 0.0, 0.03, 1.6]}}, "dielectric_response": {"method": "Perturbation theory in r²SCAN+rVV10 by our DFT code, on a shifted 2×2×2 mesh, with the ions' part from the harmonic modes at Γ. One soft mode can dominate that part in a cell, so these are medians over every cell.", "known_error": "These weren't themselves checked against measurements. In 356 oxide cells both constants were a median 2% above those of a method in VASP, whose static constant erred by about 25% against measured oxides. That one was 1.6 to 1.8 times too high for five of nine films with much La or Zr, and only 0.4 to 0.6 of the four highest measured constants, those of Nb₂O₅, SrTa₂O₆, LaLuO₃ and a bismuth borate.", "electronic_dielectric_constant": 2.11, "static_dielectric_constant": 3.85, "mean_born_charges_e": {"O": -1.56, "P": 3.36, "Si": 3.22}}, "run_times": ["r²SCAN+rVV10 relaxation, perturbation theory with a field and Allen–Feldman sums in our DFT code, 6 runs (98 to 102 atoms): 334 to 793 s each on 16 vCPUs (AMD EPYC)."]}